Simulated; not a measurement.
{"formula": "KSnPS4", "space_group": "P2_1/c", "property": "point defect", "of": {"defect": "Sb on Sn's site"}, "method": {"name": "HSE06 supercell at one k-point, with the atoms held where r²SCAN left them after a search in PBEsol, and corrected for its size", "program": "VASP 6.6.1, with our DFT code for the band gap and the permittivities, and pydefect 0.10.1 for the correction", "known_error": "Twenty donors' levels were 0.13 eV from measured ones on average, but the eight deeper than 0.1 eV were 0.3 off and the worst 1.2."}, "notes": ["Charges from +1 to −1 were calculated, in a supercell of 56 atoms whose images lie 11.1 Å apart. There, at one mean-value k-point, away from Γ, VASP relaxed twelve defect structures with PBEsol, and then, with r²SCAN, the best at each charge that the defect held. A relaxation stops, often at its first step in the second functional, once it is predicted to gain under 4 meV more in the first or 8 meV in the second, and that gain is counted. One that runs out of steps may have up to 50 meV left. The size correction (after Kumagai and Oba) uses a static permittivity of 7 to 31 by axis.", "Only the nearest neighbours are listed, so longer bonds may be left out.", "The remaining notes are on the crystal's structure and ground state.", "The gap in r²SCAN is typically 20 to 30% too narrow, by our tests."], "caution": "Some of these results are doubtful; see the notes after them.", "structure": {"cell": {"a": 6.928, "b": 12.227, "c": 11.417, "beta": 128.96}, "sites": [["K", "4e", 0.1074, 0.1049, 0.3716], ["Sn", "4e", 0.299, 0.6285, 0.6148], ["P", "4e", 0.3437, 0.1621, 0.1336], ["S", "4e", 0.1293, 0.2354, 0.6458], ["S", "4e", 0.127, 0.0833, 0.9276], ["S", "4e", 0.3886, 0.75, 0.8494], ["S", "4e", 0.4911, 0.5466, 0.1963]], "relaxed_in": "r²SCAN", "starting_structure": "a measured one from the Crystallography Open Database"}, "values": {"host_band_gap_eV": 2.56, "stable_charges": [1, -1], "further_charges_may_be_stable": true, "transition_levels": [{"charges": "+1/-1", "above_valence_band_eV": 1.71, "below_conduction_band_eV": 0.84}]}, "ground_state": {"method": "r²SCAN", "program": "our DFT code", "energy_above_hull_meV_per_atom": 0, "magnetic_order": "none"}, "notes_on_the_results": {"notes": ["VASP then ran HSE06 on three of the defect's structures and on the perfect cell, with the atoms held. Those are the states that were stable in r²SCAN or might become so, and the hybrid hasn't tested any other charge. The valence-band top is the perfect cell's highest level, moved by r²SCAN's step from its k-point to the true top, and the gap of 2.6 eV is HSE06's by our DFT code. These values leave out spin–orbit coupling, which narrows the ground state's gap by 0.02 eV.", "As the Fermi level rises through the gap, the defect's charge goes from +1 to −1. (+1/−1) lies 1.71 eV above the valence-band top and 0.84 eV below the conduction-band bottom. It takes more than one electron at once, but there the charge 0 lies 0.03 eV higher, so near that a negative U isn't shown.", "Counting from the valence-band top, the study from r²SCAN's energies, in the same gap, has (+1/0) at 1.63 eV; (0/−1) at 1.69 eV.", "At a charge of +1, it has 5 S at 2.56 to 2.96 Å, where Sn had 5 S at 2.72 to 3.08 Å. At a charge of −1, it has 4 S at 2.52 to 3.06 Å, where Sn had 5 S at 2.72 to 3.08 Å (of which 1 S is now 3.60 Å away), and lies 0.7 Å off the site, and 2 S atoms have moved 1.0 to 1.2 Å off their sites.", "HSE06 often makes so wide a gap too narrow, by a few tenths of an eV or, in the widest, by over 2 eV, so levels may lie further from one edge or both than is given, and one just inside the true gap may be missed.", "The remaining notes are on the crystal's structure and ground state.", "Its volume ends 8% larger than in the measured structure from which it began, which is beyond the usual error."]}, "run_times": {"this_property": ["Our DFT code, r²SCAN single point (28 atoms, 12 k-points): 18 s on 4 vCPUs (Intel Xeon 6975P-C).", "Our DFT code, HSE06 single point with band energies (28 atoms, 12 k-points, bands at 1 k-point): 3.4 min on 32 vCPUs (Intel Xeon).", "Our DFT code, r²SCAN single point with band energies (28 atoms, 45 k-points, bands at 4 k-points): 25 s on 4 vCPUs (AMD EPYC 9R45).", "Our DFT code, r²SCAN DFPT Γ-point phonons, permittivity and Born charges with their ground state (28 atoms, 24 k-points, further k-points of its own for the field's response): 8 s on one H100 GPU.", "Our DFT code, r²SCAN DFPT Γ-point phonons with their ground state (28 atoms, 84 k-points): 4.1 min on 16 vCPUs (AMD EPYC).", "pydefect, finite-size charge corrections, 13 runs: 2 to 3 s each on 4 vCPUs (AMD EPYC), summing to 33 s.", "Its runs, timed or not, include those on the perfect crystal, and the semilocal search for the defect's structures."]}}